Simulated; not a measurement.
{"step": "CH2NH2* → CHNH2* + H*", "face": "NiAl(110)", "about": "Part of a network of reactions for the thermal atomic layer deposition of NiAl on itself. The slab was cut from the crystal at rev-vdW-DF2's lattice (a = 2.881 Å), and is 6.2 Å thick, with its lowest 50% of atoms held and Al and Ni outermost. In rev-vdW-DF2 it had the lowest surface energy of 8 endings of 5 low-index faces that aren't polar, each in its smallest cell, at chemical potentials midway between those of the film's equilibria with its two neighbouring solids. In rev-vdW-DF2's tests of this slab with Cl, CO and an adatom, a finer k-mesh than the energies' moved an energy of adsorption by up to 0.02 eV (1.2%), a wider cell (where the site was the same) by 0.01 eV (1.1%), and more held layers by 0.04 eV (2.9%), where the percentages are of those energies' mean size.", "method": "Plane-wave PAW DFT in our DFT code. rev-vdW-DF2 made the structures and vibrations, from starts that learned potentials proposed, and r²SCAN+rVV10, optB88-vdW and RPBE are single points on those structures. optB88-vdW is close kin to rev-vdW-DF2, so their agreement shows little, and RPBE has no dispersion, so it binds large fragments too weakly. A star marks what is adsorbed. Each fragment is alone in its cell on a clean face, where a film that grows is crowded and rough. Energies are electronic, with no zero-point energy unless they say so. The slab is Al32Ni32, with its lowest 32 atoms held, in a cell of 0.94 nm² by 22.5 Å, with a dipole correction. Its k-mesh is 2×2 shifted for structures and 3×3 for energies, which are extrapolated from a Gaussian smearing of 0.2 eV. Each energy had a search for lower electronic states. rev-vdW-DF2's also tested for a magnet, and the other methods have spin only where it found one. Wavenumbers are with the slab held still, so by the reduced mass the stretch of a bond to one of its atoms is too low, by up to about half where that atom is much the lighter. Reactants and products are each at their lowest found, and apart, from runs that aren't among those timed here. Atoms count as bonded within 1.22 times the sum of their covalent radii plus 0.1 Å, and hollows of different stacking aren't told apart.", "search": "The learned potential PET-MAD began 18 scans and 40 guesses with the bonds half made, and refined the lowest, which it also tried at 24 other places. Another learned potential climbed from 32 copies of the lowest tops. DFT tried 3 of the lowest paths, and a lower one may exist. Moves between sites and conformers are taken to be faster than the step. One calculator jumped between all these structures, which is the likely cause of any warning on its trajectory's energy.", "known_errors": ["Against 15 barriers of small molecules on Ru, Rh, Ir and NiAl, derived from measurements (three are those of functionals that match molecular beams, one of them RPBE), the mean absolute error was 0.41 eV (46% of the mean size) in rev-vdW-DF2, 0.50 (55%) in r²SCAN+rVV10, 0.35 (39%) in optB88-vdW and 0.16 (18%) in RPBE. On average rev-vdW-DF2 put the 7 from the gas 0.56 eV (77%) too low, the 5 splittings on the surface 0.29 eV (31%) too low and the 3 recombinations 0.28 eV (22%) too high. In rev-vdW-DF2, 29 differences between them of over 0.2 eV (0.87 on average) were 58% off, and 86% had the right sign. So rev-vdW-DF2 missed our pass mark (0.2 eV and 25%, with differences under 50% off and 85% right in sign). RPBE met it. Trends between faces are barely tested. No measured case had a halogen, a precursor or a large ligand, or was on Mo or a silicide.", "A random 162 steps were searched again on PET-MAD alone, about three times as hard and from another seed. In rev-vdW-DF2 its top was over 0.1 eV lower (about 14% of a typical barrier) in 24, and that much higher in 11. Only 10 of the lower ones were converged saddles that lead to the products, and those were at most 0.5 eV lower.", "As a test of the program alone, VASP made r²SCAN+rVV10 single points on the same structures for 1099 steps of smaller fragments without spin. Its barriers differed from our DFT code's by a mean 0.004 eV (0.6% of their mean size), and by at most 0.03."], "outcome": "The top is a saddle that was converged on DFT's forces, with a negative curvature along its mode. DFT relaxations from its two sides gave the structures before and after it. Those could stop at 0.05 eV/Å, so either may be a shelf and no true minimum.", "top_above_the_reactants_eV": {"rev-vdW-DF2": 0.69, "r²SCAN+rVV10": 0.66, "optB88-vdW": 0.72, "RPBE": 0.83, "range": "0.17 eV, 23% of their mean size (0.06 eV without RPBE)"}, "reaction_energy_eV": {"rev-vdW-DF2": 0.24, "r²SCAN+rVV10": 0.15, "optB88-vdW": 0.26, "RPBE": 0.39, "range": "0.24 eV, 92% of their mean size (0.11 eV without RPBE)", "signs": "agree"}, "rates": {"about": "By transition-state theory, at kT/h over the highest in free energy of the top and the two sides, with no tunnelling, diffusion or count of equivalent paths. Where two fragments meet, a constant is per site, and is to be multiplied by both coverages. The adsorbate's atoms vibrate harmonically on a rigid slab, with imaginary modes and those under 50 cm⁻¹ raised to that, which understates the entropy of what is loosely bound.", "°C": [200, 300, 400], "forward": {"rev-vdW-DF2_zero_point_change_to_the_top_eV": -0.14, "rev-vdW-DF2_prefactor_over_the_top_at_300_°C_per_s": "2.7e+12", "log10_rate_constant_per_s": {"rev-vdW-DF2": [6.6, 7.6, 8.4], "r²SCAN+rVV10": [6.9, 7.9, 8.6], "optB88-vdW": [6.2, 7.3, 8.1], "RPBE": [5.1, 6.4, 7.3], "range": [1.8, 1.5, 1.3], "range_without_RPBE": [0.7, 0.6, 0.5]}}, "backward": {"rev-vdW-DF2_zero_point_change_to_the_top_eV": 0.0, "rev-vdW-DF2_prefactor_over_the_top_at_300_°C_per_s": "1.0e+13", "log10_rate_constant_per_s": {"rev-vdW-DF2": [8.2, 9.1, 9.7], "r²SCAN+rVV10": [7.6, 8.6, 9.3], "optB88-vdW": [8.0, 8.9, 9.6], "RPBE": [8.3, 9.2, 9.8], "range": [0.7, 0.6, 0.5], "range_without_RPBE": [0.6, 0.5, 0.4]}}}, "in_rev-vdW-DF2": {"apart": {"CH2NH2*": "C to 1 Ni; N to 1 Al", "CHNH2*": "C to 1 Al and 1 Ni; N to 1 Al", "H*": "H to 1 Al and 2 Ni"}, "along_the_path": {"before": {"eV_against_the_top_on_the_structures_mesh": -0.61, "parting_C1–H3_Å": 1.12, "bonded": "C to 1 Al and 1 Ni; N to 1 Al"}, "top": {"eV_against_the_top_on_the_structures_mesh": 0.0, "parting_C1–H3_Å": 1.76, "bonded": "C to 1 Al and 1 Ni; H to 1 Ni; N to 1 Al"}, "after": {"eV_against_the_top_on_the_structures_mesh": -0.37, "parting_C1–H3_Å": 2.6, "bonded": "C to 1 Al and 1 Ni; H to 1 Al and 2 Ni; N to 1 Al"}}, "at_the_top": {"bonds_to_the_slab_Å": {"C1–Ni(s)": [2.02], "C1–Al(s)": [2.03], "H3–Ni(s)": [1.5], "N4–Al(s)": [2.02]}, "own_bonds_Å": {"C1–H2": 1.1, "C1–N4": 1.5, "N4–H5": 1.03, "N4–H6": 1.03}, "bader_charge_e": -1.03, "bader_charges_e": {"C1": -0.47, "H2": 0.02, "H3": -0.13, "N4": -1.19, "H5": 0.38, "H6": 0.36}, "work_function_eV": {"clean": 4.89, "with_it": 4.04}, "d_band_centre_of_the_bonded_atoms_when_clean_eV": -1.53, "largest_move_of_a_slab_atom_Å": 0.17, "wavenumbers_cm-1": "762i 175 220 338 383 465 520 622 899 920 997 1110 1222 1533 1867 2987 3266 3352", "structure_Å": "C1 0.00 0.00 1.52; H2 0.63 0.22 2.39; H3 0.99 -1.44 1.34; N4 -1.28 -0.67 1.91; H5 -1.89 -0.05 2.46; H6 -1.13 -1.54 2.45; Al(s) -0.23 1.41 0.08; Ni(s) 0.73 -1.00 -0.07; Al(s) -1.96 -1.02 0.04"}}, "run_times": ["a search for a fragment's poses with the learned potential PET-MAD (70 atoms): 125 s on 16 vCPUs (AMD EPYC).", "a search for a step's saddles with the learned potential PET-MAD (70 atoms): 599 s on 16 vCPUs (AMD EPYC).", "rev-vdW-DF2 search for a saddle and its ends in our DFT code, with the learned potential PET-MAD choosing the steps, 2 runs (70 atoms): 242 to 426 s each on 16 vCPUs (AMD EPYC).", "rev-vdW-DF2 relaxation of a slab in our DFT code (64 atoms): 23 s on 16 vCPUs (AMD EPYC).", "rev-vdW-DF2 single point on a slab in our DFT code, with a search for lower electronic states, 3 runs (64 to 70 atoms): 11 to 232 s each on 16 vCPUs (AMD EPYC).", "r²SCAN+rVV10 single point on a slab in our DFT code, with a search for lower electronic states, 2 runs (64 to 70 atoms): 71 to 140 s each on 16 vCPUs (AMD EPYC).", "optB88-vdW single point on a slab in our DFT code, with a search for lower electronic states, 2 runs (64 to 70 atoms): 18 to 40 s each on 16 vCPUs (AMD EPYC).", "RPBE single point on a slab in our DFT code, with a search for lower electronic states, 2 runs (64 to 70 atoms): 17 to 31 s each on 16 vCPUs (AMD EPYC).", "searches for saddles and their ends with a learned potential, and not DFT (70 atoms): 19 s on one shared H100.", "rev-vdW-DF2 force constants of an adsorbate by finite differences in our DFT code (70 atoms): 470 s on 16 vCPUs (Intel Xeon)."]}